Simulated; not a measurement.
{"formula": "Ho5S7", "space_group": "C2/m", "property": "pair of antisites", "of": {"defect": "Ho and S on each other's sites", "charge": 0}, "method": {"name": "r²SCAN supercell, relaxed in a fixed cell", "program": "our DFT code", "known_error": "It wasn't checked against measurement; in our tests larger cells changed it by up to 0.52 eV, and may change it by more where the two atoms aren't neighbours or leave their sites."}, "notes": ["An element's sites are numbered in the order in which the structure lists them.", "The remaining notes are on the crystal's structure and ground state.", "Ho is calculated as trivalent, with its 4f electrons held in the core, so their moment and levels are left out. Its PAW file is pslibrary's, regenerated with an added f projector that was set by agreement with VASP."], "structure": {"cell": {"a": 12.746, "b": 3.776, "c": 11.529, "beta": 104.6}, "sites": [["Ho", "2a", 0, 0, 0], ["Ho", "4i", 0.1117, 0, 0.4214], ["Ho", "4i", 0.2999, 0, 0.1876], ["S", "2d", 0, 0.5, 0.5], ["S", "4i", 0.0416, 0, 0.7851], ["S", "4i", 0.2592, 0, 0.6471], ["S", "4i", 0.3411, 0, 0.9486]], "relaxed_in": "r²SCAN", "starting_structure": "a calculated one from the Materials Project"}, "values": {"energy_to_exchange_two_nearby_atoms_eV": null}, "ground_state": {"method": "r²SCAN", "program": "our DFT code", "energy_above_hull_meV_per_atom": 3, "magnetic_order_without_4f_moments": "none"}, "notes_on_the_results": {"notes": ["Its energy isn't settled. A pair that lies 0.71 eV above the cheapest fails a check. Of the 22 atoms over 5.3 Å away, it moves 1 by more than the 0.5 Å that is allowed. The largest such move is S's 0.72 Å, so the supercell may be too small for it, or the crystal unstable. In a supercell of 60 atoms that repeats every 11.4 Å, the calculation gave 7.98 eV for the exchange of Ho1–S4 (2.72 Å). A lone swap's energy in this crystal may be very different, so nothing here counts as a value. Ho2–S1 (2.66 Å), Ho2–S3 (2.80 Å), Ho3–S2 (2.72 Å), Ho2–S2 (2.67 Å), Ho3–S4 (2.80 Å), Ho2–S3 (2.75 Å), Ho3–S4 (2.93 Å), Ho3–S3 (2.91 Å), Ho3–S1 (3.85 Å) and Ho3–S2 (4.44 Å) don't count, since on relaxing one of the two atoms goes back to its own site. But the exchange of Ho3–S2 (4.44 Å) then leaves another defect, with an atom of S 1.9 Å from the nearest S site. That takes only about 3.8 eV, on the relaxation's k-points and with no further check, so the crystal may disorder more easily than its swap suggests."]}, "run_times": {"this_property": ["The learned potential PET-OMat, relaxations of a supercell with an antisite pair, 2 runs (60 atoms): 79 s (14 defect positions) and 1.9 min (15 defect positions) on 16 vCPUs (AMD EPYC).", "Our DFT code, r²SCAN relaxation in a fixed cell, 19 runs (60 atoms, 16 k-points): from 51 s (6 steps) to 6.9 min (30 steps) on 16 vCPUs (AMD EPYC), summing to 50 min.", "Our DFT code, r²SCAN single point, 3 runs: from 15 s (12 atoms, 625 k-points) to 4.2 min (60 atoms, 5×5×5 k-mesh) on 16 vCPUs (AMD EPYC), summing to 6.8 min.", "Our DFT code, r²SCAN single point (12 atoms, 80 k-points): 13 s on 4 vCPUs (AMD EPYC).", "Together these used 16 vCPU-hours.", "Its runs, timed or not, include those on the perfect crystal."]}}